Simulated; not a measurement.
{"formula": "LiGaS2", "space_group": "Pna2_1", "property": "an insulator's band gap by Slater's half-occupation idea, a semilocal stand-in for GW", "method": {"name": "the DFT-1/2 method, starting from the crystal as relaxed in r²SCAN", "program": "VASP 6.6.1; Quantum ESPRESSO 7.5 for the free atoms' tabulated potentials", "run_in": "PBEsol-1/2", "in_general": "Ferreira, Marques and Teles's method (2008) adds to PBEsol the change in an atom's potential on losing half an electron, cut off to give the widest gap. It is self-consistent, without spin–orbit coupling. Against Tran and Blaha's measured gaps (2017), ours average 0.3 eV too wide for 32 semiconductors (at worst 1.0), and too narrow for five wide-gap oxides (0.5), seven wide-gap halides (1.0), and copper(I) oxide and halides (0.9). Quantum ESPRESSO's atomic code gives that change in the potential, and VASP the levels. Our own scripts trim the change, add it to the PAW data, choose the shells and radii, and find the band edges.", "caveats": ["Its base functional and its rule for d shells were kept here partly because the alternatives overshot measured gaps further, and this crystal may have been among those compared."]}, "structure": {"cell": {"a": 6.532, "b": 7.87, "c": 6.244}, "sites": [["Li", "4a", 0.0854, 0.1224, 0], ["Ga", "4a", 0.0734, 0.626, 0.0037], ["S", "4a", 0.0663, 0.6163, 0.3699], ["S", "4a", 0.0944, 0.1363, 0.3892]], "relaxed_in": "r²SCAN", "starting_structure": "a measured one from the Crystallography Open Database"}, "values": {"band_gap_in_PBEsol-1/2_in_eV": 4.24, "excess_of_the_least_direct_gap_over_the_band_gap_in_PBEsol-1/2_in_eV": 0}, "notes_on_the_results": {"notes": ["Band gap in PBEsol-1/2, by VASP, on the structure that r²SCAN gave: 4.24 eV, direct, at Γ.", "In plain PBEsol, the valence top's projection on the atoms' orbitals is 91% S p. Half an electron was taken from S 3p.", "The radius was scanned on a coarser k-mesh, where plain PBEsol gives a gap of 3.00 eV. With S 3p's potential cut off at 1.57, 1.83 and 2.14 Å, the gap is 4.01, 4.24 and 4.07 eV, so 1.86 Å was taken, at the peak of a curve through those.", "With the correction, the projection is 92% S p at the valence top, and 45% Ga s, 26% S s and 26% S p at the conduction bottom.", "Band gap in r²SCAN itself, by our DFT code in the ground state: 3.66 eV, direct, at Γ."]}, "run_times": {"this_calculation": ["VASP, PBEsol-1/2 ground state and band-edge search, with the coarser runs that choose the correction (16 atoms, 36 k-points): 3.1 min on 16 vCPUs (AMD EPYC)."]}}